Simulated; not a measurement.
{"formula": "La3BiO7", "space_group": "Cmcm", "property": "dielectric response", "method": {"name": "r²SCAN perturbation theory, at 0 K", "program": "dft", "known_error": "In our tests of r²SCAN on salts of Pb or Bi, without spin–orbit coupling, the static permittivity was typically 17% from the measured one and up to 68% (12 crystals), and no electronic permittivity under 10 was compared with a measurement."}, "notes": ["The indices and the reflectance, at normal incidence, hold well below the gap and above the vibrations, and the polarisability is by Clausius and Mossotti's relation. A single permittivity is a mean over directions, and the single index and the reflectance follow from the mean electronic permittivity. The principal indices are listed lowest first, and the birefringence is their spread.", "Tensors have x along a and y in the plane of a and b, and a Born tensor is that of the atom at its site's listed position, with a row for each direction of the field. An element's sites are numbered in the structure's order.", "The listed frequencies are harmonic, at Γ and transverse, with each degenerate set given once. Stability away from Γ wasn't calculated.", "The remaining notes are on the crystal's structure and ground state.", "The gap in r²SCAN is typically 20 to 30% too narrow, by our tests."], "values": {"static_permittivity": 21.9, "electronic_permittivity": 4.59, "ionic_permittivity": 17.3, "refractive_index": 2.14, "principal_refractive_indices": [2.127, 2.147, 2.151], "birefringence": 0.024, "reflectance_below_the_gap": 0.132, "electronic_polarisability_Å3_per_formula_unit": 22.9, "static_permittivity_tensor": [[25.5, 0, 0], [0, 19.0, 0], [0, 0, 21.3]], "electronic_permittivity_tensor": [[4.52, 0, 0], [0, 4.61, 0], [0, 0, 4.63]], "born_charges_e": [{"site": "La1", "mean": 4.1, "tensor": [[3.96, 0, 0], [0, 3.7, 0.05], [0, -0.05, 4.65]]}, {"site": "La2", "mean": 4.18, "tensor": [[4.0, 0.07, 0], [0.38, 4.57, 0], [0, 0, 3.97]]}, {"site": "Bi", "mean": 4.9, "tensor": [[4.89, 0, 0], [0, 4.66, -0.34], [0, -1.06, 5.14]]}, {"site": "O1", "mean": -2.82, "tensor": [[-2.99, 0, 0], [0, -2.89, 0], [0, 0, -2.58]]}, {"site": "O2", "mean": -2.35, "tensor": [[-1.64, 0, 0], [0, -2.09, 0], [0, 0, -3.3]]}, {"site": "O3", "mean": -2.77, "tensor": [[-3.03, 0, 0], [0, -2.6, 0], [0, 0, -2.68]]}, {"site": "O4", "mean": -2.36, "tensor": [[-2.29, 0.53, -0.12], [0.51, -2.48, 0.16], [-0.23, 0.25, -2.29]]}], "infrared_active_frequencies_cm-1": [64, 85, 85, 111, 123, 124, 127, 136, 163, 166, 186, 186, 197, 217, 237, 245, 250, 274, 279, 293, 308, 340, 375, 379, 427, 449, 480, 535, 555, 582], "permittivity_that_each_adds": [2.37, 0.53, 0.21, 0.02, 0.04, 0.37, 0.0, 1.92, 0.85, 0.29, 0.18, 0.55, 0.3, 3.07, 0.02, 1.69, 0.46, 0.12, 1.23, 1.04, 0.7, 0.46, 0.05, 0.16, 0.11, 0.13, 0.14, 0.17, 0.1, 0.05], "other_optical_frequencies_cm-1": [66, 84, 91, 117, 118, 120, 128, 164, 170, 171, 178, 208, 250, 257, 271, 275, 285, 297, 310, 311, 317, 324, 373, 382, 405, 418, 476, 491, 515, 528, 585, 606, 649], "highest_polar_longitudinal_frequency_cm-1": 614}, "structure": {"cell": {"a": 7.856, "b": 11.202, "c": 7.997}, "sites": [["La", "4a", 0, 0, 0], ["La", "8g", 0.2358, 0.2641, 0.25], ["Bi", "4b", 0, 0.5, 0], ["O", "4c", 0, 0.1348, 0.25], ["O", "4c", 0, 0.4314, 0.25], ["O", "4c", 0, 0.8719, 0.25], ["O", "16h", 0.198, 0.3763, 0.5275]], "relaxed_in": "r²SCAN", "starting_structure": "a calculated one from the Alexandria database"}, "ground_state": {"method": "r²SCAN", "program": "dft", "energy_above_hull_meV_per_atom": 0, "magnetic_order": "none"}, "notes_on_the_results": {"notes": ["Of the 17.3 that the ions add to the mean permittivity, 3.07 comes from the vibration at 217 cm⁻¹ (kinetic energy 91% O), 2.37 from that at 64 cm⁻¹ (85% La) and 1.92 from that at 136 cm⁻¹ (54% La, 23% Bi and 23% O). The polar vibrations' mean frequency, weighted by what each adds and taken over inverse squares, is 130 cm⁻¹.", "The lowest optical vibration's kinetic energy is 85% La, and the highest one's 99% O.", "The structure's symmetry forbids piezoelectricity."]}, "run_times": {"this_property": ["r²SCAN DFPT Γ-point phonons, permittivity and Born charges with their ground state (22 atoms, 48 k-points, 4×4×4 k-mesh for the field's response in a reduced basis): 19 min on 16 vCPUs (AMD EPYC)."]}}